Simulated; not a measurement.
{"formula": "Ca3AgZn2", "space_group": "P4/mmm", "property": "orbital make-up of the electronic states", "method": {"name": "r²SCAN, with Löwdin's projections of the states", "program": "our DFT code", "known_error": "In our tests on 61 crystals, our DFT code and VASP agreed within 0.05 eV on a centre and 1 point on a share nine times in ten, but another choice of orbitals often changes a share by 10 to 60% of itself, and typically moves a centre by 0.1 eV, or by 0.3 for an early metal's d and 0.7 for a metal's p."}, "notes": ["Our DFT code projects the states on free atoms' orbitals, made orthogonal by Löwdin's method, and our own script averages over energy, so counts and shares are approximate.", "A shell's centre is the mean energy of the middle 80% of its filled states, over all its element's atoms, and its marks are the means around their 10% and 90% points. Its count includes its share of the bonds, so a formally empty shell has one too.", "In our tests against measurement (in arXiv:1505.05245 and arXiv:2007.11150), r²SCAN put the d states of Zn and Cd 1.6 to 3.2 eV too high.", "Energies are from the Fermi level, and states are counted down to −12 eV, or −17 for Zn 3d. A shell may have gaps between its marks, so its centre is a mean and needn't be a level. Weight in a distant band can pull a mark far out, and the centre too.", "Densities of states are of both spins, and are converged to about 5%, except beside narrow peaks and in dips. Those at the Fermi level are averaged over about 0.1 eV, so beside a steep edge they take in its tail.", "The empty d shell of Ca is projected on for the shares, and not for the counts.", "The d shell of Ca is wide enough to take in part of the neighbours' states, so its weight at the Fermi level can be too high."], "caution": "Some of these results are doubtful; see the notes after them.", "structure": {"cell": {"a": 3.662, "c": 11.009}, "sites": [["Ca", "1a", 0, 0, 0], ["Ca", "2g", 0, 0, 0.3296], ["Ag", "1d", 0.5, 0.5, 0.5], ["Zn", "2h", 0.5, 0.5, 0.1637]], "relaxed_in": "r²SCAN", "starting_structure": "a calculated one from the Alexandria database"}, "values": {"filled_shells": {"Ag 4d": {"electrons_per_atom": 9.9, "centre_eV": -4.98, "lower_mark_eV": -5.2, "upper_mark_eV": -4.7}, "Zn 3d": {"electrons_per_atom": 10.0, "centre_eV": -7.18, "lower_mark_eV": -7.2, "upper_mark_eV": -7.1}}, "states_at_the_fermi_level_per_eV_per_atom": 0.67, "mean_states_per_eV_per_atom_in_ranges_from_the_fermi_level": {"−1.5 to 0 eV": 0.5, "−0.3 to 0 eV": 0.71, "0 to 0.3 eV": 0.64, "0 to 1.5 eV": 0.53}, "shares_at_the_fermi_level_percent": {"Ca 3d": 51, "Ag 4d": 1, "the rest": 48}, "states_at_the_fermi_level_per_eV_per_atom_of_its_element": {"Ca 3d": 0.69, "Ag 4d": 0.029, "Zn 3d": 0.006}}, "ground_state": {"method": "r²SCAN", "program": "our DFT code", "energy_above_hull_meV_per_atom": 33, "magnetic_order": "none"}, "notes_on_the_results": {"notes": ["Within 1.5 eV of the Fermi level the density of states, per eV and atom and averaged over about 0.1 eV, is highest (0.75) at −0.30 eV. Within 1.5 eV of the Fermi level it is lowest (0.25) at the lower end of that range.", "The rest of the states lies in shells that aren't named, such as most elements' outer s, or in no orbital, as between the atoms. At the Fermi level it is so large that the named shells are a poor description. Most metals' empty p shells aren't projected on, so their neighbours' counts and shares take in part of that weight."]}, "run_times": {"this_property": ["Our DFT code, r²SCAN single point with density of states, 2 runs (6 atoms, 400 k-points, 1,944-point k-mesh for the density of states): 37 to 43 s each on 4 vCPUs (AMD EPYC).", "Of these, the runs added for the analysis of the shells (methods run: r²SCAN) used 2.9 vCPU-minutes.", "Of these, the runs added for the analysis of the Fermi level (methods run: r²SCAN) used 2.5 vCPU-minutes.", "A calculation may also rest on runs that weren't added for it."]}}